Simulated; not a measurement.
{"formula": "ZnGa2S4", "space_group": "P-42m", "property": "point defect", "of": {"defect": "interstitial S"}, "method": {"name": "HSE06 supercell at one k-point, with the atoms held where r²SCAN left them after a search in PBEsol, and corrected for its size", "program": "VASP 6.6.1, with our DFT code for the band gap and the permittivities, and pydefect 0.10.1 for the correction"}, "notes": ["Charges from +4 to −2 were calculated, in a supercell of 56 atoms whose images lie 10.8 Å apart. There, at one mean-value k-point, away from Γ, VASP relaxed 23 defect structures with PBEsol, and then, with r²SCAN, the best at each charge that the defect held. A relaxation stops, often at its first step in the second functional, once it is predicted to gain under 4 meV more in the first or 8 meV in the second, and that gain is counted. One that runs out of steps may have up to 50 meV left. The size correction (after Kumagai and Oba) uses a static permittivity of 8.5 to 9.1 by axis.", "Only its likeliest places were calculated, so a lower one may have been missed. Only the nearest neighbours are listed, so longer bonds may be left out.", "The remaining notes are on the crystal's structure and ground state.", "A real form can lie above another if it is made at high pressure or temperature. DFT can also misrank two forms, as r²SCAN puts rutile above anatase, and hcp Co above bcc.", "The gap in r²SCAN is typically 20 to 30% too narrow, by our tests."], "caution": "Some of these results are doubtful; see the notes after them.", "values": {"host_band_gap_eV": 3.17, "stable_charges": [2, 0], "further_charges_may_be_stable": true, "transition_levels": [{"charges": "+2/0", "above_valence_band_eV": 0.77, "below_conduction_band_eV": 2.41}]}, "structure": {"cell": {"a": 5.191, "c": 5.387}, "sites": [["Zn", "1a", 0, 0, 0], ["Ga", "2f", 0.5, 0, 0.5], ["S", "4n", 0.2621, 0.2621, 0.2453]], "relaxed_in": "r²SCAN", "starting_structure": "a calculated one from the Materials Project"}, "ground_state": {"method": "r²SCAN", "program": "our DFT code", "energy_above_hull_meV_per_atom": 9, "magnetic_order": "none"}, "notes_on_the_results": {"notes": ["VASP then ran HSE06 on five of the defect's structures and on the perfect cell, with the atoms held. Those are the states that were stable in r²SCAN or might become so, and the hybrid hasn't tested any other charge. The valence-band top is the perfect cell's highest level, moved by r²SCAN's step from its k-point to the true top, and the gap of 3.2 eV is HSE06's by our DFT code.", "As the Fermi level rises through the gap, the defect's charge goes from +2 to 0. (+2/0) lies 0.77 eV above the valence-band top and 2.41 eV below the conduction-band bottom. It takes more than one electron at once, but there the charge +1 lies 0.09 eV higher, so near that a negative U isn't shown. No negative state was found to be stable in the gap (though the crossing (0/−2) lies only 0.27 eV inside the conduction band).", "Counting from the valence-band top, the study from r²SCAN's energies, in the same gap, has (+2/+1) at 0.72 eV; (+1/0) at 0.76 eV.", "At a charge of 0, it has 1 S at 2.05 Å and 1 Ga at 2.21 Å, and one S atom has moved 1.1 Å away from it. At a charge of +2, it has 2 S at 2.14 Å.", "HSE06 often makes so wide a gap too narrow, by a few tenths of an eV or, in the widest, by over 2 eV, so levels may lie further from one edge or both than is given, and one just inside the true gap may be missed.", "The remaining notes are on the crystal's structure and ground state.", "The crystal lies 9 meV per atom above another structure of this formula, one from the Materials Project in space group I-4."], "on_the_method": {"known_error": "This sort of defect wasn't checked systematically, but donors' levels deeper than 0.1 eV were 0.3 eV from measured ones on average, and anion vacancies' 0.5 eV."}}, "run_times": {"this_property": ["Our DFT code, r²SCAN single point (7 atoms, 54 k-points): 8 s on 4 vCPUs (Intel Xeon).", "Our DFT code, HSE06 single point with band energies, 2 runs (7 atoms, 54 k-points): 19 s (bands at 1 k-point) and 43 s (bands at 4 k-points) on 16 vCPUs (Intel Xeon).", "Our DFT code, r²SCAN single point with band energies (7 atoms, 128 k-points, bands at 4 k-points): 9 s on 4 vCPUs (Intel Xeon).", "Our DFT code, r²SCAN DFPT Γ-point phonons, permittivity and Born charges with their ground state (7 atoms, 96 k-points, further k-points of its own for the field's response): 44 s on 4 vCPUs (AMD EPYC 9R45).", "pydefect, finite-size charge corrections, 28 runs: 2 to 3 s each on 4 vCPUs, summing to 59 s.", "Its runs, timed or not, include those on the perfect crystal, and the semilocal search for the defect's structures."]}}